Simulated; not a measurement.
{"material": "Zr₅Si₃ on GaN(0001)", "family": "contacts to nitride semiconductors", "design": {"semiconductor": "GaN", "face": "(0001)", "contact": "Zr5Si3"}, "name": "Zr₅Si₃ on GaN(0001)", "semiconductor": "GaN", "semiconductor_face": "(0001)", "contact": "Zr5Si3", "contact_structure": "Mn₅Si₃ type", "contact_space_group": "P6_3/mcm", "spin": "none, so any magnetic order is left out", "terminating_element": null, "segregated_element": null, "method": "Periodic cells of alternating semiconductor and contact, each with two interfaces and its own orientation of the contact, which takes the strain. The learned potential PET-MAD chose each cell's endings and arrangement. Our DFT code then relaxed all but the semiconductor's middle in r²SCAN (PAW, 480 eV). A barrier joins r²SCAN's Fermi level to the bulk's HSE06 band edges through the electrostatic potential in that middle, with spin–orbit coupling in the valence edge. It is the named face's, and the interface energy is the mean of that face's and the opposite one's. The interface energy is against the bulk semiconductor and the strained contact, whose strain energy is the learned potential's, at the chemical potentials given, and against the pure element for any added atoms. A relaxation has settled once its forces are under 0.12 eV/Å and the next step promises under 0.03 eV, or once they are under 0.35 eV/Å and two steps have gained under 0.03 eV.", "check_against_measurements": {"summary": "This method failed its comparison with measurements on such contacts. Against published electron barriers of 13 contacts on GaN and AlN, it was 1.16 eV off (root mean square), though studies of n-type and p-type layers differ by more than that among themselves. Within one study, the difference between two contacts was 1.00 eV off, which is worse than the 0.42 eV of predicting none. AlGaN₂, BN, most compounds and interface energies are unchecked. That comparison came before the search was made to favour stoichiometric faces, and a rerun of most of its cases was still worse than predicting none. The calculated gaps of GaN and AlN are 3.15 and 5.61 eV, against a measured 3.43 (Liu et al., MRS Proceedings) and 6.02 (Physical Review B 82, 075208, 2010). So these values are this method's, and aren't known to be a real contact's.", "properties": {}}, "notes": ["a negative interface energy may mean that the two crystals gain by reacting, or may come from a free chemical potential's being put in the middle of its range. The barrier is that of the arrangements found, and another search could give a different one", "on this polar face the barrier is rough, as the potential's slope in the semiconductor's middle is followed in a straight line to the face", "every interface is clean and at 0 K; the search lets the outer 3 to 4 Å of each crystal mix, which for a reactive metal can take up most or all of the contact, as that may be only 11 Å thick", "the search is short and can miss the lowest arrangement, and the barriers have no image lowering or band bending", "the k-mesh is shifted to leave out the zone's centre, so states at a band's very edge aren't sampled; a negative barrier means that the Fermi level lies in the band, and its size is rough", "VASP supplied the band edges' small steps from the k-mesh to the true extrema, and the spin–orbit shift", "the search could add or remove outer atoms, so the element that meets the contact needn't be the one that usually ends this face"], "caution": "Some of these results are doubtful; see the notes after them.", "electron_barrier_eV": 0.21, "hole_barrier_eV": 2.95, "hse06_band_gap_eV": 3.15, "interface_energy_J_per_m2": -0.04, "values_are": "means over the cells", "cells_without_a_result": 0, "barrier_standard_error_eV": 0.27, "barrier_standard_error_is": "from the 0.27 eV by which such a contact's cells usually scatter", "chemical_potentials_against_the_elements_eV": {"Ga": -0.65, "N": -0.65, "Zr": -0.7, "Si": -1.17}, "cells": [{"contact_face": "(0001)", "contact_strains_percent": [5.5, 5.5], "area_angstrom2": 61.6, "formula": "Ga56N64Si17Zr28", "electron_barrier_eV": 0.21, "hole_barrier_eV": 2.95, "interface_energy_J_per_m2": -0.04, "rough_electron_barrier_at_the_opposite_face_eV": 0.64, "k_mesh": [4, 4, 1], "largest_force_eV_per_angstrom": 0.118, "relaxation_settled": true, "thickest_mixed_layer_angstrom": 1.3, "contact_atoms": 45, "contact_atoms_over_3.6_angstrom_from_the_semiconductors": 23, "structure_from_the_learned_potential": {"lattice_angstrom": [[-1.594, 8.284, 0.0], [-6.377, -5.523, 0.0], [-0.346, 0.021, 36.716]], "species": ["Zr", "Zr", "Zr", "Si", "Si", "Si", "N", "Zr", "Zr", "Zr", "Zr", "Zr", "Si", "Si", "Si", "N", "N", "N", "N", "N", "N", "N", "Ga", "Ga", "Ga", "Ga", "Ga", "Ga", "Ga", "N", "N", "N", "N", "N", "N", "N", "Ga", "Ga", "Ga", "Ga", "Ga", "Ga", "Ga", "N", "N", "N", "N", "N", "N", "N", "Ga", "Ga", "Ga", "Ga", "Ga", "Ga", "Ga", "N", "N", "N", "N", "N", "N", "N", "Ga", "Ga", "Ga", "Ga", "Ga", "Ga", "Ga", "N", "N", "N", "N", "N", "N", "N", "Ga", "Ga", "Ga", "Ga", "Ga", "Ga", "Ga", "N", "N", "N", "N", "N", "N", "N", "Ga", "Ga", "Ga", "Ga", "Ga", "Ga", "Ga", "N", "N", "N", "N", "N", "N", "N", "Ga", "Ga", "Ga", "Ga", "Ga", "Ga", "Ga", "N", "N", "N", "Ga", "Ga", "N", "Ga", "Ga", "Ga", "N", "Ga", "Ga", "N", "N", "N", "N", "N", "N", "N", "Zr", "Zr", "Zr", "Si", "Si", "N", "N", "Zr", "Zr", "Si", "Zr", "Si", "Zr", "Zr", "Si", "Zr", "Zr", "Si", "Zr", "Si", "Zr", "Si", "Zr", "Zr", "Zr", "Si", "Si", "Si", "Zr", "Zr", "Zr", "Zr", "Zr"], "cartesian_positions_angstrom": [[-4.827, 4.984, -15.274], [-6.015, 1.692, -15.27], [-6.679, -3.915, -15.268], [-2.568, 7.029, -15.252], [-5.373, -1.287, -15.255], [-3.202, 2.543, -15.26], [-6.374, 3.68, -13.952], [-1.594, 4.601, -13.921], [-3.182, -0.002, -13.207], [-4.531, 2.985, -12.763], [-7.9, 2.437, -12.759], [-5.095, -2.657, -12.758], [-1.664, 2.254, -12.549], [-5.895, 0.182, -12.552], [-3.591, 5.838, -12.547], [-3.184, -0.0, -10.782], [-1.56, 2.699, -10.738], [-3.249, 5.529, -10.737], [-6.333, 0.055, -10.739], [-7.944, 2.734, -10.661], [-4.766, 2.796, -10.663], [-4.813, -2.769, -10.66], [-1.589, 4.602, -10.158], [-3.185, 1.792, -10.058], [-4.735, -0.896, -10.056], [-1.632, -0.895, -10.056], [-6.34, 1.855, -9.994], [-6.375, -3.716, -9.991], [-4.805, 4.621, -9.991], [-1.59, 4.603, -8.184], [-4.778, -0.916, -8.113], [-1.594, -0.921, -8.112], [-3.183, 1.839, -8.114], [-6.369, 1.841, -8.078], [-4.781, 4.608, -8.077], [-6.377, -3.685, -8.076], [-1.599, 2.774, -7.466], [-6.38, -0.011, -7.466], [-3.171, 5.524, -7.466], [-3.186, 0.002, -7.448], [-4.77, 2.76, -7.442], [-1.598, 8.278, -7.442], [-4.782, -2.75, -7.442], [-4.781, -2.758, -5.505], [-6.38, -0.004, -5.522], [-3.187, 0.0, -5.51], [-4.779, 2.76, -5.505], [-0.001, -0.001, -5.505], [-1.595, 2.767, -5.522], [-3.181, 5.522, -5.522], [-6.377, -3.679, -4.864], [-1.592, 4.603, -4.861], [-4.783, -0.918, -4.862], [-6.376, 1.838, -4.864], [-1.593, -0.923, -4.862], [-3.184, 1.842, -4.862], [-4.778, 4.604, -4.864], [-6.377, -3.682, -2.917], [-1.594, 4.602, -2.917], [-4.783, -0.92, -2.917], [-6.377, 1.841, -2.917], [-1.594, -0.92, -2.917], [-3.188, 1.841, -2.917], [-4.783, 4.602, -2.917], [-4.783, -2.761, -2.277], [-6.377, 0.0, -2.277], [-3.188, 0.0, -2.277], [-4.783, 2.761, -2.277], [0.0, 0.0, -2.277], [-1.594, 2.761, -2.277], [-3.188, 5.522, -2.277], [-4.783, -2.761, -0.32], [-6.377, 0.0, -0.32], [-3.188, 0.0, -0.32], [-4.783, 2.761, -0.32], [0.0, 0.0, -0.32], [-1.594, 2.761, -0.32], [-3.188, 5.522, -0.32], [-6.377, -3.682, 0.32], [-1.594, 4.602, 0.32], [-4.783, -0.92, 0.32], [-6.377, 1.841, 0.32], [-1.594, -0.92, 0.32], [-3.188, 1.841, 0.32], [-4.783, 4.602, 0.32], [-6.377, -3.682, 2.277], [-1.594, 4.602, 2.277], [-4.783, -0.92, 2.277], [-6.377, 1.841, 2.277], [-1.594, -0.92, 2.277], [-3.188, 1.841, 2.277], [-4.783, 4.602, 2.277], [-4.783, -2.761, 2.917], [-6.377, 0.0, 2.917], [-3.188, 0.0, 2.917], [-4.783, 2.761, 2.917], [0.0, 0.0, 2.917], [-1.594, 2.761, 2.917], [-3.188, 5.522, 2.917], [-4.784, -2.762, 4.919], [-6.387, 0.019, 4.892], [-3.207, -0.019, 4.893], [-4.738, 2.771, 4.849], [-0.042, 0.006, 4.862], [-1.605, 2.767, 4.901], [-3.169, 5.509, 4.903], [-6.402, -3.679, 5.487], [-1.569, 4.599, 5.55], [-4.813, -0.901, 5.528], [-6.373, 1.883, 5.527], [-1.622, -0.943, 5.485], [-3.174, 1.811, 5.511], [-4.762, 4.597, 5.495], [-4.814, -0.948, 7.51], [-1.563, 4.513, 7.545], [-1.58, -0.996, 7.502], [0.155, -0.157, 7.7], [-5.069, 2.53, 7.654], [-3.276, 1.727, 7.559], [-4.814, -2.836, 7.994], [-3.137, 5.444, 8.137], [-3.195, -0.135, 8.181], [-4.773, 4.495, 7.54], [-6.393, -0.181, 8.378], [-1.688, 2.665, 8.218], [-6.47, 1.802, 8.816], [-6.444, -3.764, 7.499], [-2.946, 5.51, 10.112], [-4.791, -2.885, 9.912], [-6.209, -0.487, 10.29], [-1.753, 2.584, 10.203], [-3.288, -0.568, 10.307], [-4.696, 4.444, 10.73], [-6.574, 1.529, 10.89], [-6.371, -3.784, 10.977], [-4.876, -1.396, 10.908], [-1.842, -1.38, 11.004], [-0.572, -0.257, 11.178], [-4.764, 2.475, 11.275], [-3.061, 1.36, 11.314], [-1.487, 4.336, 11.696], [-4.127, 5.774, 13.187], [-0.382, -0.514, 13.454], [-6.207, 0.428, 13.521], [-4.866, 3.013, 13.474], [-5.441, -2.432, 13.525], [-1.673, 2.09, 13.512], [-3.478, 0.103, 14.497], [-1.941, 4.609, 14.73], [-5.706, -1.337, 16.098], [-3.411, -3.074, 16.044], [-3.635, 2.638, 16.065], [-6.305, 1.548, 16.117], [-1.216, -1.17, 16.088], [-0.775, 1.665, 16.118], [-3.517, 0.043, 17.404], [-1.928, 4.626, 17.458], [-2.684, -2.427, 18.786], [-1.82, 1.983, 18.8], [-6.067, 0.515, 18.804], [-0.408, -0.491, 18.796], [-4.654, 2.994, 18.78], [-5.517, -2.43, 18.79], [-3.526, 0.026, 20.247], [-1.935, 4.625, 20.115]]}, "structure_relaxed_in_r2scan": {"lattice_angstrom": [[-1.594, 8.284, 0.0], [-6.377, -5.523, 0.0], [-0.192, 0.132, 36.718]], "species": ["Zr", "Zr", "Zr", "Si", "Si", "Si", "N", "Zr", "Zr", "Zr", "Zr", "Zr", "Si", "Si", "Si", "N", "N", "N", "N", "N", "N", "N", "Ga", "Ga", "Ga", "Ga", "Ga", "Ga", "Ga", "N", "N", "N", "N", "N", "N", "N", "Ga", "Ga", "Ga", "Ga", "Ga", "Ga", "Ga", "N", "N", "N", "N", "N", "N", "N", "Ga", "Ga", "Ga", "Ga", "Ga", "Ga", "Ga", "N", "N", "N", "N", "N", "N", "N", "Ga", "Ga", "Ga", "Ga", "Ga", "Ga", "Ga", "N", "N", "N", "N", "N", "N", "N", "Ga", "Ga", "Ga", "Ga", "Ga", "Ga", "Ga", "N", "N", "N", "N", "N", "N", "N", "Ga", "Ga", "Ga", "Ga", "Ga", "Ga", "Ga", "N", "N", "N", "N", "N", "N", "N", "Ga", "Ga", "Ga", "Ga", "Ga", "Ga", "Ga", "N", "N", "N", "Ga", "Ga", "N", "Ga", "Ga", "Ga", "N", "Ga", "Ga", "N", "N", "N", "N", "N", "N", "N", "Zr", "Zr", "Zr", "Si", "Si", "N", "N", "Zr", "Zr", "Si", "Zr", "Si", "Zr", "Zr", "Si", "Zr", "Zr", "Si", "Zr", "Si", "Zr", "Si", "Zr", "Zr", "Zr", "Si", "Si", "Si", "Zr", "Zr", "Zr", "Zr", "Zr"], "cartesian_positions_angstrom": [[-4.796, 5.056, -15.225], [-5.99, 1.644, -15.236], [-6.705, -3.916, -15.258], [-2.55, 7.047, -15.268], [-5.391, -1.294, -15.278], [-3.19, 2.566, -15.279], [-6.37, 3.695, -13.871], [-1.582, 4.601, -13.963], [-3.169, 0.007, -13.278], [-4.488, 3.017, -12.779], [-7.877, 2.373, -12.768], [-5.167, -2.637, -12.78], [-1.723, 2.321, -12.552], [-5.9, 0.112, -12.559], [-3.493, 5.868, -12.553], [-3.182, 0.005, -10.734], [-1.571, 2.703, -10.71], [-3.248, 5.543, -10.711], [-6.324, 0.058, -10.716], [-7.946, 2.746, -10.662], [-4.767, 2.796, -10.665], [-4.807, -2.763, -10.669], [-1.587, 4.608, -10.192], [-3.192, 1.794, -10.056], [-4.727, -0.897, -10.06], [-1.63, -0.881, -10.056], [-6.34, 1.861, -10.004], [-6.376, -3.707, -10.002], [-4.804, 4.627, -10.005], [-1.59, 4.607, -8.185], [-4.777, -0.918, -8.094], [-1.59, -0.913, -8.092], [-3.187, 1.845, -8.092], [-6.37, 1.849, -8.069], [-4.783, 4.608, -8.07], [-6.372, -3.681, -8.068], [-1.597, 2.78, -7.479], [-6.382, -0.008, -7.48], [-3.169, 5.525, -7.48], [-3.185, 0.004, -7.453], [-4.771, 2.764, -7.444], [-1.596, 8.283, -7.444], [-4.78, -2.749, -7.444], [-4.78, -2.757, -5.496], [-6.38, -0.001, -5.519], [-3.186, 0.002, -5.501], [-4.78, 2.763, -5.496], [0.001, 0.002, -5.496], [-1.592, 2.77, -5.519], [-3.181, 5.522, -5.519], [-6.378, -3.677, -4.871], [-1.592, 4.604, -4.87], [-4.784, -0.915, -4.87], [-6.376, 1.839, -4.871], [-1.593, -0.922, -4.87], [-3.182, 1.844, -4.87], [-4.777, 4.606, -4.871], [-6.377, -3.682, -2.917], [-1.594, 4.602, -2.917], [-4.783, -0.92, -2.917], [-6.377, 1.841, -2.917], [-1.594, -0.92, -2.917], [-3.188, 1.841, -2.917], [-4.783, 4.602, -2.917], [-4.783, -2.761, -2.277], [-6.377, 0.0, -2.277], [-3.188, 0.0, -2.277], [-4.783, 2.761, -2.277], [0.0, 0.0, -2.277], [-1.594, 2.761, -2.277], [-3.188, 5.522, -2.277], [-4.783, -2.761, -0.32], [-6.377, 0.0, -0.32], [-3.188, 0.0, -0.32], [-4.783, 2.761, -0.32], [0.0, 0.0, -0.32], [-1.594, 2.761, -0.32], [-3.188, 5.522, -0.32], [-6.377, -3.682, 0.32], [-1.594, 4.602, 0.32], [-4.783, -0.92, 0.32], [-6.377, 1.841, 0.32], [-1.594, -0.92, 0.32], [-3.188, 1.841, 0.32], [-4.783, 4.602, 0.32], [-6.377, -3.682, 2.277], [-1.594, 4.602, 2.277], [-4.783, -0.92, 2.277], [-6.377, 1.841, 2.277], [-1.594, -0.92, 2.277], [-3.188, 1.841, 2.277], [-4.783, 4.602, 2.277], [-4.783, -2.761, 2.917], [-6.377, 0.0, 2.917], [-3.188, 0.0, 2.917], [-4.783, 2.761, 2.917], [0.0, 0.0, 2.917], [-1.594, 2.761, 2.917], [-3.188, 5.522, 2.917], [-4.791, -2.793, 4.882], [-6.396, -0.034, 4.872], [-3.204, -0.026, 4.858], [-4.793, 2.726, 4.89], [-0.02, -0.028, 4.883], [-1.618, 2.738, 4.875], [-3.197, 5.49, 4.87], [-6.407, -3.7, 5.5], [-1.611, 4.572, 5.523], [-4.792, -0.941, 5.494], [-6.396, 1.798, 5.506], [-1.63, -0.959, 5.495], [-3.194, 1.794, 5.524], [-4.781, 4.571, 5.513], [-4.795, -0.963, 7.436], [-1.62, 4.554, 7.486], [-1.66, -0.981, 7.437], [-0.073, -0.049, 7.99], [-4.796, 2.681, 8.048], [-3.203, 1.745, 7.488], [-4.806, -2.804, 8.01], [-3.166, 5.507, 8.159], [-3.226, -0.092, 8.188], [-4.769, 4.553, 7.488], [-6.384, -0.108, 8.13], [-1.674, 2.737, 8.172], [-6.42, 1.763, 7.478], [-6.437, -3.704, 7.465], [-3.084, 5.673, 10.138], [-4.851, -2.732, 9.938], [-6.207, -0.224, 10.08], [-1.824, 2.787, 10.131], [-3.262, -0.341, 10.195], [-4.746, 4.565, 10.757], [-6.502, 1.724, 10.73], [-6.537, -3.681, 10.816], [-4.872, -1.156, 10.806], [-1.575, -0.948, 10.82], [-0.266, -0.094, 9.906], [-4.801, 2.648, 9.972], [-3.28, 1.681, 11.264], [-1.603, 4.588, 11.608], [-4.03, 5.926, 13.356], [-0.371, -0.374, 13.379], [-6.03, 0.719, 13.304], [-4.718, 3.253, 13.562], [-5.302, -2.22, 13.426], [-1.56, 2.244, 13.356], [-3.398, 0.236, 14.502], [-1.76, 4.792, 14.669], [-5.562, -1.22, 16.069], [-3.299, -2.981, 16.063], [-3.466, 2.754, 16.071], [-6.175, 1.682, 16.045], [-1.093, -1.034, 16.033], [-0.622, 1.798, 16.035], [-3.379, 0.162, 17.384], [-1.776, 4.759, 17.402], [-2.551, -2.307, 18.784], [-1.682, 2.116, 18.764], [-5.935, 0.665, 18.783], [-0.26, -0.355, 18.772], [-4.521, 3.128, 18.771], [-5.399, -2.292, 18.77], [-3.388, 0.136, 20.229], [-1.789, 4.773, 20.058]]}}], "notes_on_the_results": {"known_limit": "This design's search didn't favour stoichiometric faces.", "notes": ["in cell 1 the two interfaces together hold much more N than the semiconductor's formula gives, as the search could add and remove atoms; a real contact with less N to draw on could have another barrier", "the chemical potentials given are in the middle of the range that the two crystals allow; the search could add or remove atoms at those, as if from a reservoir, and the interface energy includes what that gained; had the two crystals been their only source, with pure elements left over, the same cells would give about 0.7 J/m², or less if those elements reacted in turn", "at electron barriers under 0.29 eV the Fermi level is inside r²SCAN's own conduction band, whose electrons may hold the barrier up"]}, "run_times": ["structure search with the learned potential PET-MAD (165 atoms): 777 s on 16 vCPUs (AMD EPYC).", "r²SCAN relaxation in our DFT code (165 atoms): 207 s on 16 vCPUs (AMD EPYC).", "r²SCAN single point in our DFT code (165 atoms): 693 s on 16 vCPUs (AMD EPYC)."]}